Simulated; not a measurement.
{"formula": "Pr2O3", "space_group": "P-3m1", "property": "relaxed structure and ground state", "method": {"name": "MS2", "program": "VASP 6.6.1", "in_general": "The crystal is relaxed with density functional theory in VASP, a plane-wave PAW code, using MS2, a meta-GGA functional, with spin. DFT starts from a learned potential's guess (PET-MAD or PET-OMat) where that lies near the starting structure, and from the starting structure too where the guess goes far. A few collinear magnetic orders are tried wherever a moment survives, and the relaxation keeps the starting symmetry unless such an order lowers it. All this is at 0 K, for perfectly ordered crystals, without zero-point energy, spin–orbit coupling, a Hubbard U or long-range dispersion forces. VASP gives the energies, forces and stresses, and our own optimiser moves the atoms and the cell, with the stress corrected for the finite cutoff. In our tests, runs on one structure settled in states up to 0.17 eV per atom apart, and volumes were up to 8% too small.", "caveats": ["Holding 4f in the core can leave false steps in formation energy against La and Lu, which keep it in the valence. We haven't measured them in MS2. A frozen 4f shell overstates the lanthanides' contraction. In our r²SCAN tests against measured cells, insulators' volumes were typically 2% too large with Pr or Nd and 1 to 2% too small with Dy to Tm, against 0.5% too large with Y, La or Lu.", "Pr's filled 4f level can really lie above the anions' bands, and narrow the gap greatly. Pr₂O₃'s measured optical gap is 3.9 eV (quoted by Boust et al., arXiv:2110.00400), while in our test HSE06 gave 5.3 with that shell frozen.", "A structure of 1926 has it in P321. This is the accepted one, in P-3m1.", "Our PAW files hold the 4f electrons of Pr in the core, as those of a trivalent ion, so its 4f moments and levels are left out unless a method treats that shell by name."]}, "notes": ["Pr is calculated as trivalent, with its 4f electrons held in the core, so their moment and levels are left out."], "values": {"volume_Å3_per_atom": 15.64, "density_g_per_cm3": 7.0, "formation_energy_eV_per_atom": -3.366, "band_gap_eV": 3.96, "least_direct_gap_eV": 4.26, "magnetic_order_without_4f_moments": "none"}, "structure": {"cell": {"a": 3.867, "c": 6.039}, "sites": [["Pr", "2d", "1/3", "2/3", 0.2479], ["O", "1a", 0, 0, 0], ["O", "2d", "1/3", "2/3", 0.6455]], "relaxed_in": "MS2", "starting_structure": "a calculated one from the Materials Project", "before_relaxation": {"space_group": "P-3m1", "cell": {"a": 3.889, "c": 6.059}, "sites": [["Pr", "2d", "1/3", "2/3", 0.2472], ["O", "1a", 0, 0, 0], ["O", "2d", "1/3", "2/3", 0.6455]]}}, "notes_on_the_results": {"notes": ["Relaxed Pr₂O₃: space group P-3m1, 5 atoms in the primitive cell, 15.64 Å³ per atom, 7.00 g/cm³", "Neighbours: Pr has 7 O (3 at 2.32, 1 at 2.40 and 3 at 2.69 Å). O1 has 6 Pr at 2.69 Å. O2 has 4 Pr (3 at 2.32 and 1 at 2.40 Å). The shortest Pr–Pr distance is 3.73 Å.", "Formation energy: −3.366 eV per atom, from double hcp Pr (space group P6_3/mmc) and O₂ molecules.", "Holding 4f in the core can leave false steps in formation energy against La and Lu, which keep it in the valence. We haven't measured them in MS2. A frozen 4f shell overstates the lanthanides' contraction. In our r²SCAN tests against measured cells, insulators' volumes were typically 2% too large with Pr or Nd and 1 to 2% too small with Dy to Tm, against 0.5% too large with Y, La or Lu. Pr's filled 4f level can really lie above the anions' bands, and narrow the gap greatly. Pr₂O₃'s measured optical gap is 3.9 eV (quoted by Boust et al., arXiv:2110.00400), while in our test HSE06 gave 5.3 with that shell frozen.", "Magnetism: no moments survive from a start with parallel spins. Pr's 4f moment is left out, since its 4f electrons are held in the core.", "Band gap (MS2): 3.96 eV, indirect, from Γ to K. The least direct gap is 4.26 eV, at K."]}, "run_times": {"this_calculation": ["VASP, MS2 single point, 2 runs (5 atoms): 50 s (288 k-points) and 51 s (75 k-points, spin-polarised, light settings) on 4 vCPUs (AMD EPYC).", "The learned potential PET-OMat, finite-difference Hessian to precondition DFT's relaxation (5 atoms): 9 s on 4 vCPUs (AMD EPYC).", "VASP, MS2 relaxation (5 atoms, 75 k-points, 3 steps): 85 s on 4 vCPUs (AMD EPYC).", "VASP, MS2 single point with band energies (5 atoms, 144 k-points, bands at 108 k-points): 96 s on 4 vCPUs (AMD EPYC).", "Together these used 19 vCPU-minutes."]}}